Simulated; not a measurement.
{"formula": "ScAuSi", "space_group": "P6_3mc", "property": "plasma frequency and Fermi velocity", "method": {"name": "r²SCAN", "program": "The DFT code and BoltzTraP2 26.3.1", "known_error": "In our tests on 28 metals, its plasma frequencies missed the measured ones by 13% in the median and were mostly too high, most of all in the magnets Fe and FeSn, at 1.7 and 2.6 times the measured."}, "notes": ["BoltzTraP2 interpolated the bands from 416 irreducible k-points. The sums over the Fermi surface are at 300 K, without spin–orbit coupling. The plasma frequency is Drude's, unscreened. All electrons are taken to have one mean free path λ, which isn't calculated. Correlations that make electrons heavier are left out."], "caution": "Some of these results are doubtful; see the notes after them.", "values": {"plasma_frequency_eV": 1.21, "rms_fermi_velocity_1e5_m_per_s": 2.49, "resistivity_times_mean_free_path_1e-16_ohm_m2": 145, "lowest_plasma_frequency_eV": 0.84, "highest_plasma_frequency_eV": 1.35, "resistivity_times_mean_free_path_along_best_axis_1e-16_ohm_m2": 139, "resistivity_times_mean_free_path_along_worst_axis_1e-16_ohm_m2": 156}, "structure": {"cell": {"a": 4.251, "c": 6.818}, "sites": [["Sc", "2a", 0, 0, 0], ["Au", "2b", "1/3", "2/3", 0.2005], ["Si", "2b", "1/3", "2/3", 0.7956]], "relaxed_in": "r²SCAN", "starting_structure": "a calculated one from the Open Quantum Materials Database"}, "ground_state": {"method": "r²SCAN", "program": "dft", "energy_above_hull_meV_per_atom": 0, "magnetic_order": "none"}, "notes_on_the_results": {"notes": ["The plasma frequency is 1.35 eV in the ab plane and 0.84 along c, with a root mean square of 1.21. On their own k-mesh, these sums have 0.16 states per eV and atom at the Fermi level.", "The resistivity times λ is 139 × 10⁻¹⁶ Ω m² in the ab plane and 156 along c, with a harmonic mean of 145.", "In this method it has few carriers, whose number rests on a slight overlap of the bands, so these figures are only rough."]}, "run_times": {"this_property": ["r²SCAN single point with band energies, 4 runs (6 atoms, 486 k-points): from 29 s (bands at 64 k-points) to 36 s (bands at 180 k-points) on 4 vCPUs (Intel Xeon), summing to 2.2 min.", "r²SCAN single point with band energies (6 atoms, 486 k-points, bands at 416 k-points): 12 s on 16 vCPUs (Intel Xeon).", "BoltzTraP2, band interpolation and Boltzmann transport, 3 runs (6 atoms, 5 bands): from 4 s (64 irreducible k-points) to 4 s (416 irreducible k-points) on 4 vCPUs (AMD EPYC), summing to 12 s.", "Together these used 13 vCPU-minutes."]}}